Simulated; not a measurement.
{"formula": "KC3O4N3", "space_group": "C2/m", "property": "relaxed structure and formation energy", "method": {"name": "r²SCAN", "program": "dft", "known_error": "On oxides and halides in our tests, it missed measured formation enthalpies by 0.07 eV per atom and volumes by 1% on average. Its competing phases and elements may have used one too. Put on one zero, their energies agreed within 0.13 meV per atom in nine of ten, but about one magnetic run in fifty ended in another state."}, "notes": ["A learned potential took the relaxation's first steps, and DFT finished it. No distortion of lower symmetry was looked for, except any that an order of spins or orbitals brings, so the crystal may be unstable against one.", "The hull is built from a list of measured and predicted phases of these elements, in the same method. Most of those were relaxed by a learned potential and then loosely by DFT, which in a few left the potential's cell as it was.", "A label such as C1 counts that element's sites, in the structure's order.", "The formation energy is relative to bcc K, graphite, O₂ molecules and N₂ molecules.", "Our list of phases has no other structure of this formula, so none was compared.", "The gap in r²SCAN is typically 20 to 30% too narrow, by our tests."], "structure": {"cell": {"a": 11.751, "b": 9.658, "c": 5.267, "beta": 112.05}, "sites": [["K", "4i", 0.1654, 0, 0.3703], ["C", "4g", 0, 0.4262, 0], ["C", "8j", 0.081, 0.3893, 0.8661], ["O", "8j", 0.0534, 0.1553, 0.8117], ["O", "8j", 0.1917, 0.2518, 0.6901], ["N", "4i", 0.3708, 0, 0.2082], ["N", "8j", 0.1105, 0.2586, 0.7871]], "relaxed_in": "r²SCAN", "before_relaxation": {"source": "a measured one from the Crystallography Open Database", "space_group": "C2/m", "cell": {"a": 11.754, "b": 9.639, "c": 5.173, "beta": 112.95}, "sites": [["K", "4i", 0.1692, 0, 0.3775], ["C", "4g", 0, 0.426, 0], ["C", "8j", 0.0809, 0.3891, 0.8649], ["O", "8j", 0.0573, 0.1528, 0.8193], ["O", "8j", 0.1898, 0.2516, 0.6811], ["N", "4i", 0.3712, 0, 0.2118], ["N", "8j", 0.111, 0.2576, 0.7866]]}}, "values": {"formation_energy_eV_per_atom": -0.306, "energy_above_hull_meV_per_atom": 700, "cohesive_energy_eV_per_atom": 4.8, "band_gap_eV": 1.11, "gap_is_direct": false, "least_direct_gap_eV": 1.38, "density_g_per_cm3": 2.17, "volume_Å3_per_atom": 12.59, "magnetic_order": "none", "dimensions_of_bonding": 3, "is_polar": false, "nearest_neighbours_Å": {"O–N": 1.24, "C–N": 1.34, "C–C": 1.42, "K–O": 2.82}, "neighbours": {"K": "10 O at 2.82 to 3.42 Å and 1 N at 2.85 Å [2 more N at 3.54 Å]", "C1": "3 C (1 at 1.42 and 2 at 1.43 Å)", "C2": "2 N at 1.34 and 1.41 Å and 1 C at 1.43 Å", "O1": "1 N at 1.24 Å and 3 K (1 at 2.82, 1 at 3.12 and 1 at 3.42 Å)", "O2": "1 N at 1.24 Å and 2 K at 2.91 and 3.01 Å", "N1": "2 C at 1.34 Å (106° apart) and 1 K at 2.85 Å", "N2": "2 O at 1.24 Å (122° apart) and 1 C at 1.41 Å"}, "shortest_distances_of_other_pairs_Å": {"K–C": 3.79}, "lowest_mixture_of_other_formulas": [{"formula": "K2C2O5", "space_group": "P2_1", "share_of_atoms": 0.409, "formation_energy_eV_per_atom": -1.768, "structure_is_from": "our own calculations"}, {"formula": "N2", "space_group": "Pa-3", "share_of_atoms": 0.273, "formation_energy_eV_per_atom": -0.016, "structure_is_from": "the Materials Project"}, {"formula": "CO2", "space_group": "Pa-3", "share_of_atoms": 0.204, "formation_energy_eV_per_atom": -1.365, "structure_is_from": "the Materials Project"}, {"formula": "C", "share_of_atoms": 0.114}], "energy_above_that_mixture_meV_per_atom": 700}, "measured": ["Measured at 93 K: a = 11.754 Å, b = 9.639 Å, c = 5.173 Å and β = 112.95° (Butcher et al., Acta Crystallographica E, 2003; COD 2202845). The relaxed volume is 2.7% larger. In the measured cell, the relaxed fractional coordinates put every atom within 0.06 Å of its measured place.", "Measured: volume 12.27 Å³/atom (93 K, diffraction)."], "notes_on_the_results": {"notes": ["No moments survive from a start with parallel spins.", "The band gap is indirect, from the zone-boundary point k = (1, 0, −0.5) to the zone-boundary point k = (1, 0, 0). The least direct gap lies at a point near k = (1.14, 0, −0.34). Here k is in the reciprocal axes of the conventional cell."]}, "run_times": {"relaxation_and_ground_state": ["r²SCAN single point (22 atoms, 36 k-points, spin-polarised): 14 s on 4 vCPUs (AMD EPYC).", "r²SCAN single point (22 atoms, 147 k-points): 8 s on 16 vCPUs (AMD EPYC).", "r²SCAN relaxation (22 atoms, 36 k-points, 10 steps): 10 s on 16 vCPUs (AMD EPYC).", "r²SCAN single point with band energies, 2 runs (22 atoms, 36 k-points): 7 s (bands at 30 k-points) and 9 s (bands at 89 k-points) on 16 vCPUs (AMD EPYC).", "r²SCAN single point with band energies (22 atoms, 36 k-points, bands at 17 k-points): 13 s on 4 vCPUs (AMD EPYC).", "Together these used 11 vCPU-minutes."]}}